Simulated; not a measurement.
{"title": "Ligand swap with a co-reactant, on α-cristobalite SiO₂(101) with 4.9 single silanols per nm²: first SnCl₂ binds at O–H and loses Cl as HCl; and in this step Sb(SiMe₃)₃ binds to the grafted group, whose Cl leaves with one SiMe₃", "sort": "ligand swap with a co-reactant", "process": "Steps of this sort occur in a co-reactant's half-cycle of atomic layer deposition. These molecules and this surface are one of many combinations that were calculated for comparison, and need not be a working process.", "equation": "O–SnCl* + Sb(SiMe₃)₃ → O–Sn(Sb(SiMe₃)₂)* + SiMe₃Cl", "notation": "A star marks what is bound to the surface. The atoms before a grafted atom count the surface's hydrogens that its ligands have taken, and it may be bonded to more. SiMe₃ is trimethylsilyl.", "surface": "α-cristobalite SiO₂(101) with 4.9 single silanols per nm², carrying the product of O–H* + SnCl₂ → O–SnCl* + HCl. Its Sn atom is bonded to one O and one OH of the face's own", "molecules": ["SnCl₂, tin dichloride", "Sb(SiMe₃)₃, tris(trimethylsilyl)antimony"], "series": [{"series": "on α-cristobalite SiO₂(101) with 4.9 single silanols per nm²: first MCl₂ binds at O–H and loses Cl as HCl; and in this step Sb(SiMe₃)₃ binds to the grafted group, whose Cl leaves with one SiMe₃", "what_changes": "the central atom M", "here": "Sn"}, {"series": "on α-cristobalite SiO₂(101) with 4.9 single silanols per nm²: first SnCl₂ binds at O–H and loses Cl as HCl; and in this step a molecule binds to the grafted group, whose Cl leaves with one SiMe₃", "what_changes": "the molecule", "here": "Sb(SiMe₃)₃"}], "method": {"slab": "The slab was cut from the bulk crystal, with two sheets of tetrahedra. Its lowest layers are held at the bulk's places, and their cut bonds are capped with H. Its top was annealed with the learned potential PET-MAD-S 1.6, and r²SCAN+rVV10 then chose among several forms. The cell has r²SCAN+rVV10's own lattice constants. For this record DFT relaxed all but the 40 held atoms of the slab's 113 (SnSi₃₂H₁₅O₆₄Cl), in a periodic cell of 12.86 by 12.86 Å at 99° (1.63 nm²) that is 27.5 Å high.", "dft": "Plane-wave PAW DFT in our DFT code, with a cutoff of 540 eV (around which the plane waves fade out), the Γ point alone, Gaussian smearing of 0.01 eV and a dipole correction. Each gas is one molecule in a box, at the same cutoff. Structures were converged on r²SCAN+rVV10's own forces, to 0.03 eV/Å unless a doubt says otherwise, by our optimiser, in which a learned potential only chooses the next point. Each energy is then a single point with a search for lower electronic states, magnetic ones included. The values in HSE06-D3(BJ), rev-vdW-DF2, RPBE and ωB97M-V are such single points on r²SCAN+rVV10's structures, and not those methods' own minima or saddles. RPBE has no dispersion term, so can put a state that dispersion binds, as it does a large adsorbed molecule, far too high.", "search": "Paths were searched with the potential PET-MAD (PET-MAD-S 1.6, learned from r²SCAN without spin), with D3(BJ) added. From 1 choice of reacting atoms it relaxed 224 poses with the bonds half made, tried to climb from 35 of them to saddles, and drove the bonds from 20 other starts, and found 42 paths, repeats included. A second learned potential made 189 further searches for saddles and relaxed 200 poses of the adsorbed gas. The path that is given began as the second potential's proposal. 7 of the lowest paths were then tried in DFT. The record gives one that runs downhill from the gas if there is one, and otherwise the lowest, preferring those without side reactions. Each saddle has a negative curvature in DFT, and was followed down on both sides. A lower path, or another reaction altogether, may exist. Any barrier between the gas and the path's start wasn't searched for in DFT.", "zero_point_terms": "They are harmonic, from the vibrations of 11 atoms at and around the reacting bonds, with all the others held. Each is for r²SCAN+rVV10's own states, and needn't suit a method whose value is between others. None is given for a value whose free molecule isn't wholly among those atoms.", "warnings": "The optimiser's points go through the program's interface for dynamics, which can warn of a trajectory's energy whenever the search jumps to an unrelated structure. A real change of electronic state at a given structure shows against its single point, and is then listed as a doubt."}, "known_errors": ["This sort of step hasn't been checked against measurements. Where 17 of our saddles' energies from the gas were set against experiments, mostly for small molecules on silicon and metals, r²SCAN+rVV10 was off by 0.38 eV on average (70% of their mean size), and too low in 16. On the same structures the error was 0.30 eV (55%) in rev-vdW-DF2, 0.28 eV (51%) in RPBE.", "In 97 random steps of this kind, searched with one potential, a second search with twice the tries found a path more than 0.1 eV lower, or one with no barrier, in 16, where barriers averaged 0.9 eV. Three slower ones hadn't ended, and neither search can find a mechanism that wasn't among its routes.", "On our structures, mostly of non-metals, VASP's single points repeated 133 of r²SCAN+rVV10's barriers to 0.008 eV on average (1% of their mean size), and 159 reaction energies to 0.012 eV (1%). A finer k-mesh moved such values by under 0.01 eV on average (under 1%), and by 0.17 eV at most.", "Energies are electronic ones, extrapolated to no smearing, with no zero-point, thermal or entropy terms and no spin–orbit coupling. They hold for this slab and coverage, and the slab's size wasn't varied for this case."], "reacting_bonds": {"site_and_mechanism": "through a ring of four atoms", "bonds_to_form": ["Sn112–Sb114", "Si116–Cl113"], "bonds_to_break": ["Sb114–Si116"], "bonds_free_to_break_or_stay": ["Sn112–Cl113"]}, "outcome": "One saddle was found on the path.", "values": [{"quantity": "barrier", "definition": "The energy of the saddle less that of the path's start.", "eV": {"r²SCAN+rVV10": 1.33, "HSE06-D3(BJ)": 1.37, "rev-vdW-DF2": 1.25, "RPBE": 1.4, "ωB97M-V": 1.34}, "agreement": "The slab's 4 methods with dispersion span 0.12 eV, or 9% of r²SCAN+rVV10's value.", "zero_point_term_to_add_eV": {"r²SCAN+rVV10": -0.01}}, {"quantity": "saddle's energy from the gas", "definition": "The energy of the saddle less that of the reactants apart. It's negative where the saddle lies below the gas's level.", "eV": {"r²SCAN+rVV10": 0.17, "HSE06-D3(BJ)": -0.01, "rev-vdW-DF2": 0.2, "RPBE": 1.42, "ωB97M-V": 0.17}, "agreement": "The slab's 4 methods with dispersion lie on both sides of zero, and span 0.21 eV, or 124% of r²SCAN+rVV10's value. RPBE, without dispersion, has the same sign as r²SCAN+rVV10."}, {"quantity": "reverse barrier", "definition": "The energy of the saddle less that of the path's end.", "eV": {"r²SCAN+rVV10": 0.79, "HSE06-D3(BJ)": 0.78, "rev-vdW-DF2": 0.73, "RPBE": 0.79, "ωB97M-V": 0.86}, "agreement": "The slab's 4 methods with dispersion span 0.13 eV, or 16% of r²SCAN+rVV10's value.", "zero_point_term_to_add_eV": {"r²SCAN+rVV10": -0.02}}, {"quantity": "adsorption energy", "definition": "The energy of the path's start less that of the reactants apart. It's negative where the gas binds, before it reacts. Only places near the reacting sites were searched.", "eV": {"r²SCAN+rVV10": -1.16, "HSE06-D3(BJ)": -1.38, "rev-vdW-DF2": -1.05, "RPBE": 0.02, "ωB97M-V": -1.17}, "agreement": "The slab's 4 methods with dispersion agree on the sign, and span 0.33 eV, or 28% of r²SCAN+rVV10's value."}, {"quantity": "reaction energy", "definition": "The energy of the products apart less that of the reactants apart. It's negative where the step releases energy. The surface after was relaxed from this path's end, and may not be in its lowest form.", "eV": {"r²SCAN+rVV10": -0.35, "HSE06-D3(BJ)": -0.43, "rev-vdW-DF2": -0.26, "RPBE": 0.14, "ωB97M-V": -0.37}, "agreement": "The slab's 4 methods with dispersion agree on the sign, and span 0.17 eV, or 49% of r²SCAN+rVV10's value. RPBE, without dispersion, has the opposite sign to r²SCAN+rVV10."}, {"quantity": "reaction energy before anything leaves", "definition": "The energy of the path's end less that of the reactants apart.", "eV": {"r²SCAN+rVV10": -0.62, "HSE06-D3(BJ)": -0.79, "rev-vdW-DF2": -0.52, "RPBE": 0.63, "ωB97M-V": -0.69}, "agreement": "The slab's 4 methods with dispersion agree on the sign, and span 0.27 eV, or 44% of r²SCAN+rVV10's value. RPBE, without dispersion, has the opposite sign to r²SCAN+rVV10."}, {"quantity": "desorption energy of what leaves", "definition": "The energy of the products apart less that of the path's end. It includes the surface's relaxation afterwards, and no barrier to it was searched for.", "eV": {"r²SCAN+rVV10": 0.27, "HSE06-D3(BJ)": 0.37, "rev-vdW-DF2": 0.27, "RPBE": -0.49, "ωB97M-V": 0.31}, "agreement": "The slab's 4 methods with dispersion agree on the sign, and span 0.10 eV, or 37% of r²SCAN+rVV10's value. RPBE, without dispersion, has the opposite sign to r²SCAN+rVV10."}], "rate_constants": {"about": "log₁₀ of rates in s⁻¹ over one saddle at one site, by harmonic transition-state theory. Each takes its method's energies, and r²SCAN+rVV10's quantum vibrations of the atoms that the zero-point terms cover, with those under 50 cm⁻¹ raised to that. The spread is that of the methods with dispersion. It isn't the whole error, since tunnelling, other paths, anharmonic motion and the other atoms' entropy are left out. None is given where a barrier is too low for the theory, or from a molecule that the method binds by under 3kT. They haven't been checked against measurements, and aren't rates of growth or etching.", "tables": [{"of": "From the path's start over the saddle. The molecule can desorb instead, so this doesn't rank gases by how readily they react.", "rates": [{"celsius": 100, "log10_per_second": {"r²SCAN+rVV10": -5.5, "HSE06-D3(BJ)": -6.1, "rev-vdW-DF2": -4.6, "RPBE": null, "ωB97M-V": -5.8}, "spread_in_decades": 1.5}, {"celsius": 200, "log10_per_second": {"r²SCAN+rVV10": -1.8, "HSE06-D3(BJ)": -2.2, "rev-vdW-DF2": -1.0, "RPBE": null, "ωB97M-V": -1.9}, "spread_in_decades": 1.2}, {"celsius": 300, "log10_per_second": {"r²SCAN+rVV10": 0.7, "HSE06-D3(BJ)": 0.3, "rev-vdW-DF2": 1.3, "RPBE": null, "ωB97M-V": 0.6}, "spread_in_decades": 1.0}, {"celsius": 400, "log10_per_second": {"r²SCAN+rVV10": 2.4, "HSE06-D3(BJ)": 2.1, "rev-vdW-DF2": 3.0, "RPBE": null, "ωB97M-V": 2.3}, "spread_in_decades": 0.9}]}, {"of": "Backwards from the path's end over the saddle. The molecule can desorb instead, so this doesn't rank gases by how readily they react.", "rates": [{"celsius": 100, "log10_per_second": {"r²SCAN+rVV10": 2.0, "HSE06-D3(BJ)": 2.2, "rev-vdW-DF2": 2.9, "RPBE": null, "ωB97M-V": 1.1}, "spread_in_decades": 1.8}, {"celsius": 200, "log10_per_second": {"r²SCAN+rVV10": 4.2, "HSE06-D3(BJ)": 4.4, "rev-vdW-DF2": 4.9, "RPBE": null, "ωB97M-V": 3.5}, "spread_in_decades": 1.4}, {"celsius": 300, "log10_per_second": {"r²SCAN+rVV10": 5.7, "HSE06-D3(BJ)": 5.8, "rev-vdW-DF2": 6.3, "RPBE": null, "ωB97M-V": 5.1}, "spread_in_decades": 1.2}, {"celsius": 400, "log10_per_second": {"r²SCAN+rVV10": 6.7, "HSE06-D3(BJ)": 6.8, "rev-vdW-DF2": 7.2, "RPBE": null, "ωB97M-V": 6.2}, "spread_in_decades": 1.0}]}]}, "notes": ["A separate search over sites and conformers found no product of this equation alone that lies more than 0.05 eV below this path's."], "states": {"about": "All of these are r²SCAN+rVV10's, unless a key names another method. An atom's number is its place in the cell, and a bonded neighbour is any atom within about 1.3 times the sum of the covalent radii, which at a saddle can be a mere contact. Energies count from the surface before the step, with any arriving gas far away. An imaginary wavenumber is from DFT's curvature along a direction that the optimiser's model gave, so its size is a lower limit. A slab's gap and edges are those of the whole thin slab at its k-points, surface states and underside included, so they aren't the material's own. Where a molecule has no bound empty level, its LUMO is a state of its box. The dipole is the whole cell's, and is positive where its positive end is on top.", "in_order": [{"state": "the surface before the step", "is": "a minimum", "lengths_Å": {"Sn112–Cl113": 2.5}, "bonded_neighbours_Å": {"Sn112": "O98 2.00, O105 2.44, Cl113 2.50", "Cl113": "Sn112 2.50"}, "bader_charges_e": {"Sn112": 1.41, "Cl113": -0.68}, "gap_eV": {"r²SCAN+rVV10": 4.82, "HSE06-D3(BJ)": 5.46}, "band_edges_from_the_vacuum_eV": {"r²SCAN+rVV10": {"highest_filled": -7.17, "lowest_empty": -2.36}, "HSE06-D3(BJ)": {"highest_filled": -7.6, "lowest_empty": -2.14}}, "dipole_e_Å": -0.09}, {"state": "the arriving gas", "is": "a molecule of Si₃SbC₉H₂₇", "lengths_Å": {"Sb114–Si116": 2.58}, "bonded_neighbours_Å": {"Sb114": "Si116 2.58, Si142 2.58, Si129 2.58", "Si116": "C117 1.88, C115 1.88, C118 1.88, Sb114 2.58"}, "bader_charges_e": {"Sb114": -0.41, "Si116": 2.31}, "homo_lumo_gap_eV": {"r²SCAN+rVV10": 4.91, "HSE06-D3(BJ)": 4.94}}, {"state": "the path's start", "is": "a minimum", "energy_eV": -1.16, "lengths_Å": {"Sn112–Sb114": 3.12, "Si116–Cl113": 4.3, "Sb114–Si116": 2.58, "Sn112–Cl113": 2.57}, "bonded_neighbours_Å": {"Sn112": "O98 2.02, Cl113 2.57, Sb114 3.12", "Cl113": "Sn112 2.57", "Sb114": "Si142 2.57, Si116 2.58, Si129 2.58, Sn112 3.12", "Si116": "C118 1.86, C115 1.87, C117 1.87, Sb114 2.58"}, "bader_charges_e": {"Sn112": 1.25, "Cl113": -0.7, "Sb114": -0.58, "Si116": 2.45, "sum over the atoms from the gas": 0.27}, "gap_eV": {"r²SCAN+rVV10": 3.98, "HSE06-D3(BJ)": 4.51}, "dipole_e_Å": 0.69}, {"state": "the saddle", "is": "a saddle", "energy_eV": 0.17, "lengths_Å": {"Sn112–Sb114": 2.93, "Si116–Cl113": 2.56, "Sb114–Si116": 2.96, "Sn112–Cl113": 2.74}, "angles_deg": {"Si116–Sb114–Sn112": 93, "Cl113–Sn112–Sb114": 72, "Sb114–Si116–Cl113": 74, "Sn112–Cl113–Si116": 107}, "imaginary_wavenumber_per_cm": 124, "bonded_neighbours_Å": {"Sn112": "O98 2.04, Cl113 2.74, Sb114 2.93", "Cl113": "Si116 2.56, Sn112 2.74", "Sb114": "Si142 2.57, Si129 2.58, Si116 2.96, Sn112 2.93", "Si116": "C118 1.87, C117 1.87, C115 1.88, Cl113 2.56, Sb114 2.96"}, "bader_charges_e": {"Sn112": 1.14, "Cl113": -0.7, "Sb114": -0.54, "Si116": 2.61}, "gap_eV": {"r²SCAN+rVV10": 2.95, "HSE06-D3(BJ)": 3.44}, "dipole_e_Å": 0.41, "other_bonds_since_the_reactants": "O105–Sn112 parted"}, {"state": "the path's end", "is": "a minimum", "energy_eV": -0.62, "lengths_Å": {"Sn112–Sb114": 2.92, "Si116–Cl113": 2.14, "Sb114–Si116": 4.78, "Sn112–Cl113": 3.65}, "bonded_neighbours_Å": {"Sn112": "O98 2.05, O104 2.54, Sb114 2.92", "Cl113": "Si116 2.14", "Sb114": "Si129 2.57, Si142 2.58, Sn112 2.92", "Si116": "C118 1.85, C117 1.86, C115 1.86, Cl113 2.14"}, "bader_charges_e": {"Sn112": 1.04, "Cl113": -0.8, "Sb114": -0.51, "Si116": 2.93}, "gap_eV": {"r²SCAN+rVV10": 2.6, "HSE06-D3(BJ)": 3.1}, "dipole_e_Å": 0.16, "other_bonds_since_the_reactants": "O104–Sn112 formed, and O105–Sn112 parted"}, {"state": "the surface after the step", "is": "a minimum", "lengths_Å": {"Sn112–Sb114": 2.84}, "bonded_neighbours_Å": {"Sn112": "O98 2.04, O104 2.48, Sb114 2.84", "Sb114": "Si129 2.58, Si142 2.60, Sn112 2.84"}, "bader_charges_e": {"Sn112": 0.93, "Sb114": -0.42}, "gap_eV": {"r²SCAN+rVV10": 3.09, "HSE06-D3(BJ)": 3.59}, "band_edges_from_the_vacuum_eV": {"r²SCAN+rVV10": {"highest_filled": -4.95, "lowest_empty": -1.86}, "HSE06-D3(BJ)": {"highest_filled": -5.22, "lowest_empty": -1.63}}, "dipole_e_Å": 0.24, "other_bonds_since_the_reactants": "O104–Sn112 formed, and O105–Sn112 parted"}, {"state": "the leaving gas", "is": "a molecule of SiC₃H₉Cl", "lengths_Å": {"Si116–Cl113": 2.08}, "bonded_neighbours_Å": {"Cl113": "Si116 2.08", "Si116": "C115 1.86, C117 1.86, C118 1.86, Cl113 2.08"}, "bader_charges_e": {"Cl113": -0.81, "Si116": 2.96}, "homo_lumo_gap_eV": {"r²SCAN+rVV10": 7.08, "HSE06-D3(BJ)": 7.34}}]}, "structures": {"about": "Positions in Å of the reacting groups and the atoms that hold them, with the vacuum along +z. The slab is periodic in its plane, so two bonded atoms may be printed a cell apart. The minima and saddles are r²SCAN+rVV10's.", "the path's start": "O98 1.27 11.23 13.90; O104 4.86 11.46 14.19; Sn112 1.93 12.30 15.48; Cl113 -0.49 12.94 16.05; Sb114 1.58 9.83 17.35; C115 -2.02 9.86 17.87; Si116 -0.75 8.76 17.06; C117 -0.81 7.04 17.79; C118 -0.98 8.70 15.21; H119 -1.91 9.90 18.95; H120 -3.02 9.48 17.64; H121 -1.96 10.88 17.48; H122 -0.10 6.37 17.30; H123 -1.81 6.62 17.64; H124 -0.60 7.03 18.86; H125 -0.18 8.14 14.73; H126 -0.97 9.71 14.80; H127 -1.93 8.24 14.96; C128 2.75 6.87 15.68; Si129 3.19 7.82 17.23; C130 3.02 6.73 18.74; C131 4.93 8.51 17.14; H132 3.47 6.06 15.51; H133 1.75 6.44 15.73; H134 2.79 7.53 14.81; H135 3.31 7.26 19.65; H136 2.00 6.37 18.87; H137 3.67 5.86 18.64; H138 5.64 7.70 16.96; H139 5.03 9.23 16.33; H140 5.21 9.00 18.07; C141 3.39 10.74 20.36; Si142 1.61 10.52 19.82; C143 0.69 12.14 19.94; C144 0.78 9.23 20.90; H145 3.91 11.45 19.72; H146 3.43 11.11 21.38; H147 3.94 9.79 20.32; H148 0.65 12.49 20.98; H149 1.17 12.92 19.34; H150 -0.34 12.05 19.57; H151 0.82 9.53 21.95; H152 1.27 8.25 20.81; H153 -0.27 9.10 20.63", "the saddle": "O98 1.35 11.25 13.87; O104 4.80 11.46 14.17; Sn112 2.22 12.26 15.42; Cl113 -0.38 12.67 16.19; Sb114 1.48 10.10 17.25; C115 -2.93 11.20 15.91; Si116 -1.40 10.35 16.61; C117 -1.85 10.04 18.40; C118 -1.16 8.86 15.52; H119 -3.23 12.07 16.50; H120 -3.74 10.46 15.94; H121 -2.81 11.50 14.87; H122 -1.27 9.22 18.82; H123 -2.92 9.83 18.48; H124 -1.65 10.94 19.00; H125 -0.65 8.06 16.06; H126 -0.55 9.10 14.64; H127 -2.13 8.51 15.15; C128 2.44 6.90 15.84; Si129 2.90 7.95 17.32; C130 2.58 7.03 18.91; C131 4.71 8.41 17.21; H132 3.04 5.98 15.84; H133 1.39 6.61 15.83; H134 2.65 7.43 14.92; H135 2.89 7.60 19.78; H136 1.52 6.79 19.03; H137 3.14 6.09 18.92; H138 5.32 7.50 17.17; H139 4.91 8.99 16.31; H140 5.04 9.00 18.07; C141 3.87 11.08 19.87; Si142 2.03 11.18 19.51; C143 1.51 12.98 19.43; C144 1.11 10.33 20.91; H145 4.46 11.50 19.05; H146 4.10 11.65 20.78; H147 4.19 10.05 20.03; H148 1.70 13.46 20.39; H149 2.07 13.52 18.67; H150 0.45 13.08 19.20; H151 1.39 10.78 21.87; H152 1.34 9.26 20.96; H153 0.03 10.43 20.80", "the path's end": "O98 1.43 11.24 13.90; O104 4.71 11.37 14.11; Sn112 2.62 11.93 15.43; Cl113 -0.88 12.69 16.13; Sb114 2.30 9.60 17.17; C115 -3.79 11.54 15.59; Si116 -2.19 11.03 16.39; C117 -2.39 10.85 18.22; C118 -1.40 9.55 15.63; H119 -4.25 12.39 16.11; H120 -4.50 10.71 15.64; H121 -3.68 11.80 14.54; H122 -1.43 10.60 18.69; H123 -3.09 10.04 18.44; H124 -2.77 11.76 18.69; H125 -0.61 9.16 16.28; H126 -0.95 9.76 14.66; H127 -2.16 8.77 15.49; C128 4.24 6.70 16.35; Si129 4.49 8.27 17.33; C130 4.79 7.78 19.12; C131 6.04 9.19 16.77; H132 5.18 6.16 16.21; H133 3.56 6.03 16.90; H134 3.80 6.88 15.37; H135 5.05 8.63 19.75; H136 3.91 7.29 19.55; H137 5.61 7.06 19.17; H138 6.88 8.50 16.67; H139 5.92 9.72 15.83; H140 6.32 9.94 17.52; C141 4.52 11.87 19.19; Si142 2.77 11.19 19.15; C143 1.59 12.65 19.04; C144 2.43 10.31 20.77; H145 4.78 12.38 18.26; H146 4.62 12.59 20.01; H147 5.26 11.08 19.36; H148 1.67 13.26 19.94; H149 1.81 13.30 18.19; H150 0.55 12.32 18.94; H151 2.60 10.98 21.61; H152 3.06 9.43 20.90; H153 1.39 9.97 20.82"}, "run_times": ["search for the lowest product with the learned potential PET-MAD and D3(BJ), 2 runs (115 to 153 atoms): 353 to 975 s each on 16 vCPUs (AMD EPYC, Intel Xeon).", "first guesses at the step's saddles with the learned potential PET-MAD and D3(BJ), 2 runs (115 to 153 atoms): 446 to 822 s each on 16 vCPUs (AMD EPYC, Intel Xeon).", "relaxations with a learned potential, and not DFT, 3 runs (113 to 153 atoms): 32 to 52 s each on one shared H100.", "checks of the proposed structures with the learned potential PET-MAD and D3(BJ), 3 runs (115 to 153 atoms): 35 to 279 s each on 8 vCPUs (AMD EPYC, Intel Xeon).", "r²SCAN+rVV10 relaxation in our DFT code, with the learned potential PET-MAD choosing the steps, 15 runs (112 to 153 atoms): 25 to 346 s each on 16 vCPUs (AMD EPYC, Intel Xeon).", "r²SCAN+rVV10 single point in our DFT code, with a search for lower electronic states, 18 runs (112 to 153 atoms): 40 to 222 s each on 16 vCPUs (AMD EPYC, Intel Xeon, Intel Xeon 6975P-C).", "r²SCAN+rVV10 relaxation of a molecule in our DFT code, with the learned potential PET-MAD choosing the steps, 2 runs (3 to 14 atoms): 18 to 35 s each on 8 vCPUs (Intel Xeon).", "r²SCAN+rVV10 single point of a molecule in our DFT code, with a search for lower electronic states, 2 runs (3 to 14 atoms): 24 to 39 s each on 8 vCPUs (AMD EPYC 9755).", "search for the step's paths with the learned potential PET-MAD and D3(BJ) (153 atoms): 7,850 s on 16 vCPUs (AMD EPYC).", "searches for saddles and their ends with a learned potential, and not DFT, 3 runs (153 atoms): 41 to 189 s each on one shared H100.", "turning groups about their bonds, with no energies: 4 s on 4 vCPUs (Intel Xeon).", "r²SCAN+rVV10 relaxation of a molecule in our DFT code, with the learned potential PET-MAD choosing the steps (40 atoms): 32 s on 16 vCPUs (AMD EPYC).", "r²SCAN+rVV10 single point of a molecule in our DFT code, with a search for lower electronic states (40 atoms): 91 s on 16 vCPUs (Intel Xeon).", "r²SCAN+rVV10 search for saddles and their ends in our DFT code, with the learned potential PET-MAD choosing the steps (153 atoms): 1,893 s on 16 vCPUs (Intel Xeon).", "rev-vdW-DF2 single point of a molecule in our DFT code, with a search for lower electronic states (40 atoms): 25 s on 16 vCPUs (AMD EPYC).", "RPBE single point of a molecule in our DFT code, with a search for lower electronic states (40 atoms): 51 s on 16 vCPUs (Intel Xeon).", "HSE06-D3(BJ) single point of a molecule in our DFT code, with a search for lower electronic states (40 atoms): 102 s on 16 vCPUs (AMD EPYC).", "ωB97M-V single point of a molecule in our DFT code, with a search for lower electronic states (40 atoms): 185 s on 16 vCPUs (AMD EPYC).", "rev-vdW-DF2 single point of a molecule in our DFT code, with a search for lower electronic states (14 atoms): 34 s on 8 vCPUs (Intel Xeon).", "RPBE single point of a molecule in our DFT code, with a search for lower electronic states (14 atoms): 18 s on 8 vCPUs (Intel Xeon).", "HSE06-D3(BJ) single point of a molecule in our DFT code, with a search for lower electronic states (14 atoms): 46 s on 8 vCPUs (AMD EPYC 9755).", "ωB97M-V single point of a molecule in our DFT code, with a search for lower electronic states (14 atoms): 115 s on 8 vCPUs (Intel Xeon).", "rev-vdW-DF2 single point in our DFT code, with a search for lower electronic states (113 atoms): 128 s on 16 vCPUs (Intel Xeon).", "RPBE single point in our DFT code, with a search for lower electronic states (113 atoms): 38 s on 16 vCPUs (Intel Xeon).", "HSE06-D3(BJ) single point in our DFT code, with a search for lower electronic states (113 atoms): 15 s on one H100.", "ωB97M-V single point in our DFT code, with a search for lower electronic states (113 atoms): 49 s on one H100.", "rev-vdW-DF2 single points on 4 structures in our DFT code, with a search for lower electronic states (153 atoms): 801 s on 16 vCPUs (Intel Xeon).", "RPBE single points on 4 structures in our DFT code, with a search for lower electronic states (153 atoms): 226 s on 16 vCPUs (Intel Xeon 6975P-C).", "HSE06-D3(BJ) single points on 4 structures in our DFT code, with a search for lower electronic states (153 atoms): 79 s on one H100.", "ωB97M-V single points on 4 structures in our DFT code, with a search for lower electronic states (153 atoms): 124 s on one H100.", "r²SCAN+rVV10 force constants by finite differences in our DFT code, 6 runs (40 to 153 atoms): 293 to 1,599 s each on 16 vCPUs (AMD EPYC, AMD EPYC 9755, Intel Xeon).", "r²SCAN+rVV10 force constants by finite differences in our DFT code (14 atoms): 177 s on 8 vCPUs (Intel Xeon)."]}